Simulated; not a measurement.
{"what": "The passage of one Re atom through monolayer 1H-NbS₂ with two S vacancies, one in each face and as close as they can be.", "series": ["Metals through monolayer 1H-NbS₂ with two S vacancies, one in each face and as close as they can be (the metal changes)", "Re through openings in monolayer 1H-NbS₂ (the opening changes)", "Re through sheets with two chalcogen vacancies, one in each face and as close as they can be (the sheet changes)"], "method": "Plane-wave PAW DFT in our DFT code, with a smooth cutoff about 420 eV, Gaussian smearing of 0.1 eV, a dipole correction and a search for lower electronic states at each minimum and top. Structures, and every value that names no other method, are from rev-vdW-DF2 on a shifted 2×2 k-mesh, at its own lattice constant. The values of r²SCAN+rVV10, RPBE are single points at those structures, and not their own minima or saddles. RPBE has no dispersion. In our tests r²SCAN+rVV10 made cells of this sheet magnetic with no guest, which is probably false and makes that method's values noisy. Each value under energies includes the change that rev-vdW-DF2 gave on a shifted 4×4 k-mesh. The periodic cell is neutral, with one guest, and the sheet free-standing, with no substrate, metal film or field. Energies are static, with no zero-point or thermal terms, and with collinear spin and no spin–orbit coupling.", "search": "The learned potential PET-MAD-S 1.6 proposed the structures: it dropped the atom on up to ten spots of each face (or of one, where they're alike) and put it at 16 random places in the sheet, all within 2.5 Å of the defect's middle, and relaxed 14 ways through, of which 3 had their minima relaxed in DFT. The minima and tops given here were then relaxed in rev-vdW-DF2, with every atom free and the cell fixed, the tops by a climbing elastic band. The atom was also dropped into the widest channel in rev-vdW-DF2 itself. The path is the lowest over all those hops, which may be joined through copies by symmetry. Hops that looked far lower than the highest weren't climbed. No path was tried on which the atom stays behind in place of one of the sheet's, so a lower route may exist. The landings and the path were chosen on the coarser k-mesh. In choosing the deepest minimum, two more within 0.15 eV of the lowest were also compared on the finer one.", "lab_check": "The barriers are unchecked, as we found no measured one for a metal's passage through a known opening. Against related measurements, mostly on supported sheets or bulk crystals, r²SCAN+rVV10 missed two of our marks. Taking a top under the free atom's energy plus 0.3 eV as passable, it gave 4 of 5 reported outcomes (3 of them inferred with DFT's help), but not the only one that was blocked, Au at bilayer silica. For K on graphene it gave a binding 46% (0.46 eV) stronger, and a height just over 7% lower, than those on graphite, against marks of 25% and 7%. It met our marks on 6 bond lengths in graphene's holes (1.2% off on average; 4 are EXAFS fits of N-doped carbon powders) and on adatoms' sites and magnetism (5 of 6 right, but not Co's site).", "known_errors": "The search can miss a lower path or minimum. A second one, with other random starts and twice the effort, moved 5 of 58 random cases' barriers by over 0.1 eV: one down by 0.4 eV (53%), and four up by 8 to 14%. Another learned potential led DFT to a barrier over 0.1 eV lower in 2 of 27 (by 4 to 5%), and to such a deeper minimum in 1 of 28 (by 7% of its binding). Cells about twice as large moved 10 barriers by 0.05 eV on average (1.5% of their mean, but 45% of the smallest), and their binding energies by up to 7%, though the cases that depend most on the k-mesh weren't among them. In 4 cases VASP, on the same structures, differed by up to 0.02 eV in the barrier (at most 8%) and up to 0.13 eV in the binding energy (29% of that one).", "definitions": "A minimum counts if the guest has pulled none of the sheet's atoms from its place and lies within 3.3 Å of the defect's axis, or else only where no other was found. A landing is the lowest such one that an atom dropped from that side relaxed into, which can lie within the sheet, or at which the proposed paths stopped at over 2.1 Å from the middle on that side, if the way from there has the same top. A barrier is the path's top over that landing, so it leaves out the energy to get away again afterwards. The binding energy is the free atom's and the empty sheet's, less that of the deepest minimum that counts, which needn't lie on the path. A height is over the sheet's middle plane, as that lies about the atom. The solid metal is hcp Re.", "empty_sheet": {"cell": "Nb16S30", "unstrained_lattice_constant_A": 3.332, "faces_are_alike": true, "widest_straight_channel_radius_to_the_nuclei_A": 1.89, "cell_moment_muB": {"rev-vdW-DF2": 0.0, "r²SCAN+rVV10": 1.86, "RPBE": 0.6}, "work_function_of_the_upper_face_eV": 6.1, "about": "This is the lowest form that was found from starts near the plain cut. One whose atoms have hopped to other sites could be lower.", "largest_move_as_the_opening_relaxed_A": 0.08}, "free_atom_moment_muB": {"rev-vdW-DF2": 5.0, "r²SCAN+rVV10": 5.0, "RPBE": 5.0}, "energies": {"barrier_from_above_eV": {"rev-vdW-DF2": 2.04, "r²SCAN+rVV10": 2.31, "RPBE": 2.1}, "binding_energy_eV": {"rev-vdW-DF2": 6.77, "r²SCAN+rVV10": 6.55, "RPBE": 5.7}, "top_over_the_free_atom_eV": {"rev-vdW-DF2": -4.73, "r²SCAN+rVV10": -4.23, "RPBE": -3.6}, "deepest_minimum_over_the_solid_metal_eV": {"rev-vdW-DF2": 1.31}, "top_over_the_solid_metal_eV": {"rev-vdW-DF2": 3.35}}, "agreement": {"barrier_from_above": "The 3 functionals span 0.27 eV (13% of rev-vdW-DF2's value), and agree on the sign.", "binding_energy": "The 3 functionals span 1.07 eV (16% of rev-vdW-DF2's value), and agree on the sign.", "top_over_the_free_atom": "The 3 functionals span 1.13 eV (24% of rev-vdW-DF2's value), and agree on the sign."}, "rates": {"about": "log₁₀ of the passages a second of an atom at the upper landing, by Arrhenius's law with an assumed, and not calculated, attempt frequency of 10¹³ per second. It leaves out getting away on the far side, and the atom's leaving by easier ways.", "at_100_C": {"rev-vdW-DF2": -14.6, "r²SCAN+rVV10": -18.2, "RPBE": -15.4, "spread_in_decades": 3.6}, "at_400_C": {"rev-vdW-DF2": -2.3, "r²SCAN+rVV10": -4.3, "RPBE": -2.7, "spread_in_decades": 2.0}}, "landing_from_above": {"height_A": 1.29, "nearest_neighbours_A": {"Nb": [2.45, 2.64, 2.77, 3.28], "S": [2.46, 2.48, 2.64]}, "guest_hirshfeld_moment_muB": 0.0, "guest_bader_charge_e": -0.19, "largest_move_of_a_sheet_atom_A": 0.82, "cell_moment_muB": {"rev-vdW-DF2": 0.0, "r²SCAN+rVV10": 0.9, "RPBE": 0.0}, "work_function_of_the_upper_face_eV": 5.9}, "top_of_the_path": {"height_A": -0.52, "nearest_neighbours_A": {"Nb": [2.41, 2.52, 2.87, 2.88], "S": [2.42, 2.58, 2.58]}, "guest_hirshfeld_moment_muB": 0.0, "guest_bader_charge_e": -0.21, "sheet_bonds_opened": ["Nb–S from 2.54 to 3.56 Å"], "sheet_bonds_made": ["Nb–S from 4.16 to 2.86 Å"], "largest_move_of_a_sheet_atom_A": 1.4, "cell_moment_muB": {"rev-vdW-DF2": 0.0, "r²SCAN+rVV10": 0.82, "RPBE": 0.0}, "work_function_of_the_upper_face_eV": 5.87, "energy_of_bending_the_sheet_alone_eV": 3.07}, "path": {"about": "From above to below, in rev-vdW-DF2, without the finer mesh. Energies count from the landing from above, and the images' include the smearing's entropy.", "steps": [{"minimum_eV": 0.0, "height_A": 1.29, "nearest_neighbours_A": {"Nb": [2.45, 2.64, 2.77, 3.28], "S": [2.46, 2.48, 2.64]}}, {"hop": "a copy of another by symmetry", "top_eV": 1.14, "images_height_A": [1.3, 1.24, 1.25, 1.05, 0.88, 0.48], "images_eV": [0.01, 0.09, 0.07, 0.39, 1.15, 0.42], "images_cell_moment_muB": [0, 0, 0, 0, 0, 0]}, {"minimum_eV": 0.42, "height_A": 0.48, "nearest_neighbours_A": {"S": [2.33, 2.37, 2.4], "Nb": [2.69, 2.7, 3.03, 3.04]}}, {"hop": "a copy of another by symmetry", "top_eV": 2.03, "images_height_A": [0.48, 0.08, -0.09, -0.48, -0.52, -0.6, -0.87, -1.29, -1.29], "images_eV": [0.44, 1.18, 1.52, 1.58, 2.05, 1.69, 1.42, 0.01, 0.01], "images_cell_moment_muB": [0, 0, 0, 0, 0, 0, 0, 0, 0]}, {"minimum_eV": 0.0, "height_A": -1.29, "nearest_neighbours_A": {"Nb": [2.45, 2.64, 2.77, 3.28], "S": [2.46, 2.48, 2.64]}}], "crosses_this_far_from_the_axis_A": 1.6, "higher_paths_tops_eV": [2.06, 2.21]}, "structures": {"about": "Cartesian positions in Å, from rev-vdW-DF2, of the guest and of 24 of the sheet's atoms about its way.", "cell": [[13.329, 0.0, 0.0], [-6.664, 11.543, 0.0], [0.0, 0.0, 17.0]], "empty": ["Nb -1.64 0.95 0.00", "Nb -3.34 3.89 0.00", "S -1.66 2.81 1.55", "S -1.66 2.81 -1.55", "Nb 1.71 -4.84 0.00", "Nb 0.00 -1.89 0.00", "S 1.60 -2.84 1.55", "S 1.60 -2.84 -1.55", "Nb 1.64 0.94 0.00", "S 3.26 0.03 1.55", "S 3.26 0.03 -1.55", "Nb -0.01 3.82 0.00", "S 1.65 2.81 1.55", "S 1.65 2.81 -1.55", "Nb 3.32 -1.92 0.00", "S -4.99 -2.88 1.56", "S -4.99 -2.88 -1.56", "Nb -5.04 0.94 0.00", "S -3.26 0.03 1.55", "S -3.26 0.03 -1.55", "Nb -1.69 -4.84 0.00", "Nb -3.31 -1.91 0.00", "S -1.61 -2.84 1.55", "S -1.61 -2.84 -1.55"], "landing_from_above": ["Re -0.51 -0.75 1.14", "Nb -1.72 1.12 -0.28", "Nb -3.36 3.89 -0.04", "S -1.68 2.87 1.47", "S -1.62 3.05 -1.68", "Nb 1.58 -4.78 -0.09", "Nb -0.11 -2.35 -0.67", "S 1.41 -2.55 1.41", "S 1.92 -2.86 -1.77", "Nb 1.59 0.92 0.41", "S 3.34 -0.01 1.77", "S 3.19 0.05 -1.33", "Nb 0.01 3.93 0.05", "S 1.60 2.90 1.75", "S 1.57 2.69 -1.36", "Nb 3.38 -1.90 0.08", "S -4.89 -2.86 1.57", "S -5.05 -2.89 -1.55", "Nb -4.87 0.95 0.04", "S -2.86 -0.08 1.59", "S -3.32 -0.01 -1.69", "Nb -1.68 -4.90 -0.11", "Nb -3.32 -1.92 -0.10", "S -1.63 -2.92 1.38", "S -1.95 -3.07 -1.91"], "top_of_the_path": ["Re -0.89 -0.72 -0.65", "Nb -1.98 1.16 0.39", "Nb -3.38 3.82 0.22", "S -1.59 2.97 1.88", "S -1.69 2.86 -1.35", "Nb 1.78 -5.13 0.22", "Nb 0.47 -2.83 -0.93", "S 1.75 -2.93 1.12", "S 2.20 -2.75 -2.38", "Nb 1.46 0.85 -0.12", "S 3.17 -0.06 1.38", "S 3.26 0.16 -1.69", "Nb -0.03 3.89 0.13", "S 1.62 2.67 1.53", "S 1.57 2.84 -1.51", "Nb 3.42 -1.86 -0.30", "S -5.02 -2.87 1.62", "S -5.02 -2.87 -1.52", "Nb -5.06 0.97 0.10", "S -3.52 -0.05 1.79", "S -3.20 0.05 -1.52", "Nb -1.73 -4.79 0.05", "Nb -3.43 -1.87 0.03", "S -1.22 -2.33 1.13", "S -1.84 -2.86 -1.75"]}, "run_times": ["relaxation with rev-vdW-DF2 in our DFT code (3 atoms): 11 s on 8 vCPUs (AMD EPYC).", "starting structures, relaxed by the learned potential PET-MAD-S 1.6 (46 atoms): 42 s on 4 vCPUs (AMD EPYC).", "rev-vdW-DF2 relaxations in our DFT code, with searches for lower electronic states, 24 runs (46 to 47 atoms): 75 to 413 s each on 16 vCPUs (AMD EPYC, Intel Xeon).", "a search for resting places and paths, by the learned potential PET-MAD-S 1.6 (47 atoms): 449 s on 8 vCPUs (Intel Xeon).", "rev-vdW-DF2 climbing elastic band in our DFT code, with a search for lower electronic states at its top, 6 runs (47 atoms): 329 to 882 s each on 16 vCPUs (AMD EPYC, AMD EPYC 9755, Intel Xeon).", "single points in our DFT code, with searches for lower electronic states, by rev-vdW-DF2, r²SCAN+rVV10, RPBE, 6 runs (1 to 47 atoms): 68 to 2,364 s each on 16 vCPUs (AMD EPYC, Intel Xeon 6975P-C).", "single points in our DFT code, with searches for lower electronic states, by rev-vdW-DF2 (46 atoms): 157 s on 16 vCPUs (AMD EPYC).", "rev-vdW-DF2 relaxation of the solid metal in our DFT code (2 atoms): 13 s on 8 vCPUs (Intel Xeon)."]}